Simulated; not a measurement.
{"formula": "La3Se5", "space_group": "P6_3/mcm", "property": "optical response and colour of a metal", "method": {"name": "r²SCAN+rVV10", "program": "dft", "known_error": "In our tests on 21 metals, its reflectance near 633 nm missed the measured one by 4 percentage points in the median, but by 19 to 28 in copper, TiN and AuAl₂, and in an earlier test by 38 in VN."}, "notes": ["The spectrum is that of independent particles, without local fields or spin–orbit coupling. The free electrons' damping isn't calculated, but taken as 0.1 eV. The transitions between bands are smeared by 0.1 eV, and their lifetimes, which would smooth peaks and dips, are left out.", "A reflectance is a flat surface's at normal incidence, and the colour is that of its mirror reflection in daylight. They and ε are means over polarisations. The film is free-standing and has that mean ε, and the sunlight is AM1.5G. The sphere is far smaller than the wavelength, and a value for a range is a mean over photon energy. The dip is the lowest clear local minimum from 390 to 750 nm, and its place is only rough.", "The lowest plasmon is taken as the first energy at which ε₁ rises through zero with an ε₂ under 2, or under 5 if that zero is sharp. The strongest peak of energy loss can lie far higher."], "structure": {"cell": {"a": 9.07, "c": 5.99}, "sites": [["La", "6g", 0.3648, 0, 0.25], ["Se", "4d", "1/3", "2/3", 0], ["Se", "6g", 0.722, 0, 0.25]], "relaxed_in": "r²SCAN+rVV10", "starting_structure": "a calculated one from the Alexandria database"}, "values": {"unscreened_plasma_energy_of_free_electrons_eV": 3.0, "least_unscreened_plasma_energy_over_polarisations_eV": 0.17, "polarisation_of_plasmon_and_onset": "along c", "lowest_plasmon_eV": 1.65, "interband_onset_eV": 1.87, "width_of_clear_window_above_plasmon_eV": 0.22, "reflectance_percent": {"450 nm": 32, "550 nm": 26, "633 nm": 23, "650 nm": 22}, "permittivity_at_633_nm": {"ε1": 8.1, "ε2": 0.75}, "dip_in_reflectance": {"wavelength_nm": 710, "reflectance_percent": 19}, "interband_ε2": {"0.5 eV": 0.0, "0.75 eV": 0.0, "1 eV": 0.01, "1.25 eV": 0.16, "1.5 eV": 0.25, "2 eV": 0.68, "3 eV": 5.8, "5 eV": 11}, "colour_CIELAB": {"L*": 58, "a*": -1, "b*": -8, "C*": 9}, "sunlight_absorbed_by_an_opaque_piece_percent": 65, "daylight_through_a_10_nm_film_percent": 74, "width_of_hyperbolic_range_eV": 1.27, "absorption_of_a_small_sphere_in_water_um2_per_um3": {"400 to 700 nm": 3.6, "700 to 1350 nm": 8.8}, "mean_interband_ε2_from_800_to_2500_nm": 0.08}, "ground_state": {"method": "r²SCAN+rVV10", "program": "dft", "energy_above_hull_meV_per_atom": 44, "magnetic_order": "none"}, "notes_on_the_results": {"notes": ["The free electrons' plasma energy is 3.00 eV (0.2 across c and 5.2 along c). The plasmon is given for light polarised along c, where the crystal conducts best. With the transitions between bands, the lowest plasmon lies at 1.65 eV, where that polarisation's ε₁ rises through zero and ε₂, with the free electrons' part, is 1.1. By axis, the lowest plasmons are: none under 8 eV (a zero at 5.84 eV is too damped) across c and 1.65 eV along c.", "Up to 8 eV, the mean ε₂ of the transitions between bands has a local peak of 11 at 5.0 eV. For light polarised along c, the ε₂ of the transitions between bands first reaches 1 at 1.87 eV. It stays under 1 from the plasmon up to 1.87 eV, which is a clear window of 0.22 eV.", "At 633 nm, by axis, ε is 10 + 0.23i across c and 3.7 + 1.8i along c. Depending on the polarisation, it reflects 27% across c and 13% along c, a contrast of 15 points by the unrounded values.", "Between 0.5 and 5 eV, a small sphere of it in water absorbs with its most prominent peak at 1.44 eV, where its cross-section for each volume is 43 μm² per μm³ and ε is −3.4 + 1.2i for the polarisation that absorbs most. The sphere's plasmon needs ε₁ near −3.5 and a small ε₂.", "From 0.3 eV, the lowest energy that is looked at, to 1.57 eV the crystal is hyperbolic: ε₁ is negative for one polarisation and positive for another, and in both larger in size than ε₂. The loss matters least at 0.98 eV, where ε is 8.7 + 0.01i across c and −19 + 2.8i along c. Its upper end is set by the negative ε₁, and just beyond it ε is −1.0 + 1.1i along c.", "Its free electrons move almost only along one direction. Such a metal often opens a gap by a Peierls distortion, which needs a larger cell or less symmetry than the relaxation allows. r²SCAN+rVV10 misplaces the f levels of La, so the transitions from or to them are unreliable."]}, "run_times": {"this_property": ["r²SCAN+rVV10 single point with independent-particle optics (16 atoms, 200 k-points, 303 bands, k·p interpolation between the k-points): 82 s on 16 vCPUs (AMD EPYC)."]}}